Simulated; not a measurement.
{"formula": "La2NiGe3", "space_group": "Fmmm", "property": "orbital make-up of the electronic states", "method": {"name": "r²SCAN, with Löwdin's projections of the states", "program": "our DFT code", "known_error": "In our tests on 61 crystals, our DFT code and VASP agreed within 0.05 eV on a centre and 1 point on a share nine times in ten, but another choice of orbitals often changes a share by 10 to 60% of itself, and typically moves a centre by 0.1 eV, or by 0.3 for an early metal's d and 0.7 for a metal's p."}, "notes": ["Our DFT code projects the states on free atoms' orbitals, made orthogonal by Löwdin's method, and our own script averages over energy, so counts and shares are approximate.", "A shell's centre is the mean energy of the middle 80% of its filled states, over all its element's atoms, and its marks are the means around their 10% and 90% points. Its count includes its share of the bonds, so a formally empty shell has one too.", "Energies are from the Fermi level, and states are counted down to −12 eV, or −17 for La 5d, Ge 4s and Ge 4p. A shell may have gaps between its marks, so its centre is a mean and needn't be a level. Weight in a distant band can pull a mark far out, and the centre too.", "Densities of states are of both spins, and are converged to about 5%, except beside narrow peaks and in dips. Those at the Fermi level are averaged over about 0.1 eV, so beside a steep edge they take in its tail.", "The rest of the states lies in shells that aren't named, such as most elements' outer s, or in no orbital, as between the atoms. Most metals' empty p shells aren't projected on, so their neighbours' counts and shares take in part of that weight.", "The d shell of La is wide enough to take in part of the neighbours' states, so its weight in the filled states and at the Fermi level can be too high.", "The f shell of La is empty in the free atom, so its count is mixed in from other states, and its weight in the filled states and at the Fermi level depends much on the projection."], "values": {"filled_shells": {"La 5d": {"electrons_per_atom": 2.1, "centre_eV": -2.3, "lower_mark_eV": -7.8, "upper_mark_eV": -0.3}, "La 4f": {"electrons_per_atom": 0.2, "centre_eV": -1.71, "lower_mark_eV": -5.2, "upper_mark_eV": -0.3}, "Ni 3d": {"electrons_per_atom": 8.9, "centre_eV": -1.79, "lower_mark_eV": -2.9, "upper_mark_eV": -0.9}, "Ge 4s": {"electrons_per_atom": 1.3, "centre_eV": -8.79, "lower_mark_eV": -10.7, "upper_mark_eV": -4.8}, "Ge 4p": {"electrons_per_atom": 2.9, "centre_eV": -2.83, "lower_mark_eV": -6.6, "upper_mark_eV": -0.8}}, "states_at_the_fermi_level_per_eV_per_atom": 0.52, "mean_states_per_eV_per_atom_in_ranges_from_the_fermi_level": {"−1.5 to 0 eV": 0.75, "−0.3 to 0 eV": 0.53, "0 to 0.3 eV": 0.42, "0 to 1.5 eV": 0.49}, "shares_at_the_fermi_level_percent": {"La 5d": 52, "Ge 4p": 19, "Ni 3d": 19, "La 4f": 4, "Ge 4s": 1, "the rest": 5}, "states_at_the_fermi_level_per_eV_per_atom_of_its_element": {"La 5d": 0.82, "La 4f": 0.069, "Ni 3d": 0.58, "Ge 4s": 0.008, "Ge 4p": 0.2}}, "structure": {"cell": {"a": 8.383, "b": 8.812, "c": 14.498}, "sites": [["La", "8f", 0.25, 0.25, 0.25], ["La", "8h", 0, 0.2453, 0], ["Ni", "8i", 0, 0, 0.3338], ["Ge", "8i", 0, 0, 0.1737], ["Ge", "16n", 0.2382, 0, 0.4133]], "relaxed_in": "r²SCAN", "starting_structure": "a calculated one from the Alexandria database"}, "ground_state": {"method": "r²SCAN", "program": "our DFT code", "energy_above_hull_meV_per_atom": 0, "magnetic_order": "none"}, "notes_on_the_results": {"notes": ["Within 1.5 eV of the Fermi level the density of states, per eV and atom and averaged over about 0.1 eV, is highest (1.44) at the lower end of that range. Within 1.5 eV of the Fermi level it is lowest (0.24) at +0.90 eV."]}, "run_times": {"this_property": ["Our DFT code, r²SCAN single point with density of states (12 atoms, 7×7×7 k-mesh, 12×12×12 k-mesh for the density of states): 56 s on 16 vCPUs (AMD EPYC)."]}}